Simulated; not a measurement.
{"formula": "BaHo2ZnO5", "space_group": "Pnma", "property": "the electronic and static permittivities, Born charges and optical vibrations at Γ", "method": {"name": "the dielectric response, starting from the crystal as relaxed in r²SCAN+D3", "program": "our DFT code", "run_in": "r²SCAN+D3", "as_run": ["Our DFT code calculated the response to a field and the vibrations at Γ by perturbation theory in r²SCAN+D3, for the relaxed crystal."], "by_quantity": ["birefringence: r²SCAN+D3, of the electrons alone, at long wavelengths; in size", "refractive index: r²SCAN+D3, of the electrons alone, at long wavelengths"], "in_general": "Perturbation theory gives the electronic permittivity and, except in most magnets, the Born charges. Where it can't take the ground state's functional, another stands in. Harmonic vibrations give the ions' part. Against measurements, r²SCAN's electronic permittivity was typically 5% off (HSE06's 2%), at worst 31% high or 66% low, and the top frequency 3%. Across 120 crystals, r²SCAN's static permittivity was typically 4% off below 20, and 21% above. Our DFT code gives the electrons' response and force constants. A repeat uses VASP. Our own scripts take slopes where runs give only forces or Berry phases, impose symmetry and sum rules, find the modes, and apply Gonze and Lee's formulas.", "caveats": ["Our PAW files hold the 4f electrons of Ho in the core, as those of a trivalent ion, so its 4f moments and levels are left out unless a method treats that shell by name."]}, "notes": ["Our DFT code calculated the response to a field and the vibrations at Γ by perturbation theory in r²SCAN+D3, for the relaxed crystal."], "structure": {"cell": {"a": 12.228, "b": 5.665, "c": 7}, "sites": [["Ba", "4c", 0.1002, 0.25, 0.0775], ["Ho", "4c", 0.2077, 0.25, 0.6211], ["Ho", "4c", 0.4255, 0.25, 0.9008], ["Zn", "4c", 0.349, 0.25, 0.3091], ["O", "4c", 0.3989, 0.25, 0.5761], ["O", "8d", 0.0654, 0.5021, 0.666], ["O", "8d", 0.2246, 0.0008, 0.36]], "relaxed_in": "r²SCAN+D3", "starting_structure": "a measured one from the Crystallography Open Database"}, "values": {"electronic_permittivity": 4.22, "static_permittivity": 17.9, "refractive_index": 2.054, "birefringence": 0.02, "lowest_optical_vibration_at_Γ_in_cm⁻¹": 56, "highest_vibration_at_Γ_without_the_longitudinal_shift_in_cm⁻¹": 619, "highest_vibration_at_Γ_with_the_longitudinal_shift_in_cm⁻¹": 619}, "notes_on_the_results": {"notes": ["Electronic permittivity ε∞, with the ions held: 4.26 along a, 4.22 along b and 4.18 along c, with a mean of 4.22. Well below the gap and above the vibrations, the mean gives a refractive index of 2.054, and the birefringence is 0.020.", "Born charges in e, as means over directions, with their range over an element's sites: Ba +2.78, Ho +3.70 to +3.81, Zn +2.07, O −2.50 to −2.43.", "Static permittivity, with the ions free and the cell held: 17.1 along a, 19.4 along b and 17.3 along c, with a mean of 17.9. Of the 13.7 that the ions add to the mean, 1.91 comes from the vibration at 302 cm⁻¹ (kinetic energy 80% O and 13% Zn), 1.83 from that at 281 cm⁻¹ (79% O and 13% Ho) and 1.82 from that at 228 cm⁻¹ (91% O). The lowest vibration that adds 0.1 or more is at 76 cm⁻¹ (71% Ba and 25% Ho), and adds 0.13. The polar vibrations' mean frequency, weighted by what each adds and taken over inverse squares, is 174 cm⁻¹.", "Optical vibrations at Γ, without the longitudinal shift, run from 56 to 619 cm⁻¹, and number 105. The lowest one's kinetic energy is 53% Ho, 21% Ba and 17% O, and the highest one's 99% O. With the field that a long polar wave brings, the polar vibrations reach 617 cm⁻¹ at most, so the highest frequency is still the 619 of one that isn't polar."]}, "run_times": {"this_calculation": ["Our DFT code, r²SCAN+D3 DFPT Γ-point phonons, permittivity and Born charges with their ground state (36 atoms, 24 k-points, 96-point k-mesh for the field's response in a reduced basis): 28 min on 16 vCPUs (Intel Xeon)."]}}